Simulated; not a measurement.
{"formula": "CsSi", "space_group": "P-43n", "property": "effective masses", "method": {"name": "r²SCAN without spin–orbit coupling or phonons, as the bare bands' conductivity masses, averaged over each edge's carriers at 300 K", "program": "Our DFT code and BoltzTraP2 26.3.1", "known_error": "We have no test on bands as narrow as its holes', whose masses depend strongly on the functional, and whose real carriers often hop as small polarons, while in our tests the electrons' masses of 12 semiconductors were 8% off HSE06's."}, "notes": ["The distance to the next band is the least at one k-point, among the states within 0.1 eV of the edge.", "The remaining notes are on the crystal's structure and ground state.", "The gap in r²SCAN is typically 20 to 30% too narrow, by our tests."], "caution": "The crystal's structure or ground state is in some doubt; see the notes after the results.", "values": {"electron_mass_mₑ": 1.6, "electron_density_of_states_mass_mₑ": 2.4, "effective_density_of_conduction_states_at_300_K_per_cm3": 9.1e+19, "conduction_bottom_at": "M", "distance_to_the_next_conduction_band_eV": 0.0, "hole_mass_mₑ": 7.5, "hole_density_of_states_mass_mₑ": 11, "effective_density_of_valence_states_at_300_K_per_cm3": 9.3e+20, "valence_top_at": "M", "distance_to_the_next_valence_band_eV": 0.0}, "structure": {"cell": {"a": 13.621}, "sites": [["Cs", "8e", 0.1666, 0.1666, 0.1666], ["Cs", "24i", 0.0661, 0.1416, 0.6628], ["Si", "8e", 0.4373, 0.4373, 0.4373], ["Si", "24i", 0.0587, 0.4329, 0.6882]], "relaxed_in": "r²SCAN", "starting_structure": "a measured one from the Crystallography Open Database"}, "ground_state": {"method": "r²SCAN", "program": "our DFT code", "energy_above_hull_meV_per_atom": 0, "magnetic_order": "none"}, "notes_on_the_results": {"notes": ["The remaining notes are on the crystal's structure and ground state.", "Only estimates put some other structures of this formula higher, so one may still be lower. They rest on stored DFT results in VASP's r²SCAN, shifted by a fit to the scale of our DFT code's r²SCAN. Only the shift depends on structures that a learned potential relaxed."]}, "run_times": {"this_property": ["Our DFT code, r²SCAN single point with band energies, 8 runs (64 atoms, 4 k-points): from 22 s (bands at 4 k-points) to 18 min (bands at 320 k-points) on 16 vCPUs (AMD EPYC), summing to 44 min.", "BoltzTraP2, band interpolation and Boltzmann transport (64 atoms, 31 bands, 98 irreducible k-points): 5 s on 4 vCPUs (AMD EPYC).", "Together these used 12 vCPU-hours."]}}